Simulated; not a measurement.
{"formula": "CuCd2GaS4", "space_group": "Cm", "property": "Seebeck coefficient against doping and temperature", "of": {"carriers": "holes"}, "method": {"name": "Boltzmann equation at a constant relaxation time, on r²SCAN's bands with spin–orbit coupling", "program": "The DFT code and BoltzTraP2 26.3.1", "known_error": "In our tests on 18 doped crystals with gaps under 1 eV in r²SCAN, it missed 76 measured coefficients by 24 μV/K in the median, and nine in ten by under 100."}, "notes": ["BoltzTraP2 interpolated the bands from 298 k-points that symmetry leaves distinct, and misses further points near the edges by about 1 meV.", "The undoped values hang on the gap, and the coefficient above all on the assumption that electrons and holes have the same relaxation time. At 300 K they hold only for a perfect crystal, since a real one's defects can outnumber so few carriers.", "Each mass is that of one parabolic band with as many holes and the same conductivity or Seebeck coefficient. Those are of the holes alone, and count the undoped crystal's own among them.", "While one sign of carrier conducts, the coefficient depends on how the relaxation time changes with energy, and not on its length. The second set of values has scattering in proportion to the density of states, which in doped crystals missed measurements by more, nearly always falling short, and sometimes had the wrong sign.", "The highest power factor is sought among the dopings of 10¹⁷ to 10²¹ per cm³ that give the coefficient the carriers' own sign, and leave the Fermi level within 0.5 eV of the gap.", "Doping only moves the Fermi level in the static crystal's bands, which is crude at 10²¹ per cm³. Phonon drag and polarons are left out, and whether the crystal can be so doped or so heated isn't calculated.", "The remaining notes are on the crystal's structure and ground state.", "r²SCAN puts Cu's and Ag's filled d levels too high, so such a compound's gap is typically 0.6 to 1.1 eV too narrow, and can close."], "caution": "Some of these results are doubtful; see the notes after them.", "values": {"net_doping_per_cm3": [1e+18, 1e+19, 1e+20, 1e+21], "seebeck_coefficient_microvolt_per_K": {"300 K": [557, 389, 199, 58], "600 K": [-137, 220, 276, 108], "900 K": [-125, -72, 257, 144]}, "seebeck_coefficient_with_scattering_by_density_of_states_microvolt_per_K": {"300 K": [-125, 307, 148, 25], "600 K": [-219, -286, 75, 68], "900 K": [-144, -167, -210, 71]}, "seebeck_coefficient_by_axis_microvolt_per_K": {"best conducting": {"300 K": [571, 388, 199, 56], "600 K": [-26, 323, 274, 100], "900 K": [-58, 27, 281, 132]}, "second": {"300 K": [515, 395, 200, 24], "600 K": [-240, -18, 252, 120], "900 K": [-196, -189, 142, 211]}, "third": {"300 K": [184, 393, 235, 207], "600 K": [-261, -164, 403, 197], "900 K": [-180, -175, 192, 174]}}, "conductivity_over_relaxation_time_1e18_per_ohm_m_s": {"300 K": [0.029, 0.28, 2.6, 17], "600 K": [0.35, 0.31, 2.0, 16], "900 K": [1.4, 1.2, 1.9, 14]}, "conductivity_over_relaxation_time_by_axis_1e18_per_ohm_m_s": {"best conducting": {"300 K": [0.074, 0.73, 6.7, 45], "600 K": [0.53, 0.68, 5.2, 40], "900 K": [2.1, 1.9, 4.5, 34]}, "second": {"300 K": [0.01, 0.093, 0.9, 4.9], "600 K": [0.31, 0.16, 0.65, 4.4], "900 K": [1.3, 1.0, 0.7, 4.7]}, "third": {"300 K": [0.0015, 0.01, 0.09, 1.6], "600 K": [0.22, 0.085, 0.19, 2.8], "900 K": [0.9, 0.68, 0.42, 3.1]}}, "undoped_seebeck_coefficient_microvolt_per_K": {"300 K": -302, "600 K": -166, "900 K": -130}, "undoped_seebeck_coefficient_with_scattering_by_density_of_states_microvolt_per_K": {"300 K": -422, "600 K": -205, "900 K": -142}, "undoped_seebeck_coefficient_by_axis_microvolt_per_K": {"best conducting": {"300 K": -154, "600 K": -78, "900 K": -66}, "second": {"300 K": -420, "600 K": -242, "900 K": -195}, "third": {"300 K": -475, "600 K": -254, "900 K": -180}}, "undoped_conductivity_over_relaxation_time_1e18_per_ohm_m_s": {"300 K": 0.012, "600 K": 0.4, "900 K": 1.5}, "undoped_conductivity_over_relaxation_time_by_axis_1e18_per_ohm_m_s": {"best conducting": {"300 K": 0.017, "600 K": 0.57, "900 K": 2.2}, "second": {"300 K": 0.01, "600 K": 0.36, "900 K": 1.4}, "third": {"300 K": 0.0078, "600 K": 0.26, "900 K": 0.93}}, "undoped_carriers_of_each_sign_per_cm3": {"300 K": 5.7e+16, "600 K": 2.4e+18, "900 K": 1.1e+19}, "fermi_level_below_the_valence_band_top_eV": {"300 K": [-0.11, -0.05, 0.01, 0.14], "600 K": [-0.23, -0.17, -0.05, 0.12], "900 K": [-0.3, -0.26, -0.12, 0.09]}, "conductivity_mass_in_electron_masses": {"300 K": [1.0, 1.0, 1.1, 1.6], "600 K": [1.4, 1.4, 1.4, 1.8], "900 K": [1.7, 1.7, 1.7, 2.0]}, "seebeck_mass_in_electron_masses": {"300 K": [2.1, 2.1, 2.1, 2.0], "600 K": [2.0, 2.0, 2.0, 2.0], "900 K": [2.0, 2.0, 2.0, 1.9]}, "highest_power_factor_over_relaxation_time_1e10_W_per_m_K2_s": {"300 K": 11, "600 K": 21, "900 K": 30}, "doping_at_that_power_factor_per_cm3": {"300 K": 2e+20, "600 K": 4e+20, "900 K": 7e+20}, "seebeck_coefficient_at_that_power_factor_microvolt_per_K": {"300 K": 167, "600 K": 167, "900 K": 166}, "gap_of_these_bands_eV": 0.27}, "structure": {"cell": {"a": 14.671, "b": 3.923, "c": 6.804, "beta": 116.66}, "sites": [["Cu", "2a", 0, 0, 0], ["Cd", "2a", 0.2404, 0, 0.8885], ["Cd", "2a", 0.744, 0, 0.4193], ["Ga", "2a", 0.4957, 0, 0.4688], ["S", "2a", 0.045, 0, 0.6993], ["S", "2a", 0.3212, 0, 0.3088], ["S", "2a", 0.5526, 0, 0.2066], ["S", "2a", 0.8247, 0, 0.8229]], "relaxed_in": "r²SCAN", "starting_structure": "a calculated one from the Alexandria database"}, "ground_state": {"method": "r²SCAN", "program": "dft", "energy_above_hull_meV_per_atom": 74, "magnetic_order": "none"}, "notes_on_the_results": {"notes": ["The undoped crystal's own electrons and holes change the coefficient by 10 μV/K or more up to 10¹⁸ per cm³ at 300 K, up to 10¹⁹ at 600 K and up to 10²⁰ at 900 K, and the second set's often at heavier doping and lower temperature too. Those values, of which some even have their sign reversed, hang on the gap, and on giving electrons and holes the same relaxation time. r²SCAN usually makes a gap too narrow. HSE06 gives these bands a gap of 1.13 eV.", "The bands have a gap of 0.27 eV, against a gap of 0.28 eV without spin–orbit coupling.", "Within 0.3 eV of their top, the valence bands have maxima at Γ (one valley) and at Γ (one valley, 0.16 eV lower).", "The values without an axis are for grains of all orientations side by side. In so low a symmetry the axes are the conductivity's principal ones, which are found anew at each doping and temperature. It can conduct under 5% as well along the third as it does at best, so the coefficient there is of little use, and a few carriers of the other sign can set it."]}, "run_times": {"this_property": ["r²SCAN+SOC single point with band energies, 4 runs (8 atoms, 120 k-points): from 12 s (bands at 14 k-points) to 30 s (bands at 119 k-points) on 16 vCPUs (AMD EPYC), summing to 90 s.", "BoltzTraP2, band interpolation and Boltzmann transport (8 atoms, 12 bands, 298 irreducible k-points): 23 s on 4 vCPUs (AMD EPYC).", "BoltzTraP2, band interpolation and search for valleys (8 atoms, 12 bands, 298 irreducible k-points): 17 s on 4 vCPUs (AMD EPYC).", "Together these used 27 vCPU-minutes."]}}